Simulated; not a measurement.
{"formula": "AgFe(CO3)2", "space_group": "R-3", "property": "altermagnetism and spin splitting", "method": {"name": "r²SCAN+U (U = 2.5 eV on Fe)", "program": "dft", "known_error": "Its classing of a given order agreed with a second analysis for all 137 antiferromagnets in our tests, so it is as sure as the calculated order and structure."}, "notes": ["These values belong to the calculated collinear order, which may well not be the real one, and another order would have others.", "The remaining notes are on the crystal's structure and ground state.", "A non-collinear magnetic order, of which none was calculated, may be lower.", "In our tests on oxides, the gap in r²SCAN with a U missed measured ones by 0.5 eV on average, and was about as often too wide as too narrow.", "r²SCAN+U can choose the wrong magnetic order, or give one to a crystal that really has none."], "structure": {"cell": {"a": 4.797, "c": 16.345}, "sites": [["Ag", "3a", 0, 0, 0], ["Fe", "3b", 0, 0, 0.5], ["C", "6c", 0, 0, 0.2366], ["O", "18f", 0.0418, 0.2861, 0.2378]], "relaxed_in": "r²SCAN+U (U = 2.5 eV on Fe)", "starting_structure": "a calculated one from the Alexandria database"}, "values": {"is_altermagnet": false, "largest_spin_moment_within_a_sphere_μB": 4.03}, "ground_state": {"method": "r²SCAN+U", "program": "dft", "energy_above_hull_meV_per_atom": 0, "magnetic_order": "antiferromagnetic"}, "notes_on_the_results": {"notes": ["In the calculated order, spins are opposed in 2/3 of the Fe–Fe pairs at 4.80 Å and in 2/3 at 6.11 Å. The real crystal's pattern can be another.", "It isn't an altermagnet, since a translation takes one spin's atoms to the other's, which makes the two spins' bands the same at every k-point. None of the orders that were searched is one."]}}